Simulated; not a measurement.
{"formula": "CdSc2S4", "space_group": "Fd-3m", "property": "relaxed structure and ground state", "method": {"name": "RPBE", "program": "dft", "in_general": "The crystal is relaxed with density functional theory in a plane-wave PAW code, using RPBE, a GGA functional, with spin. DFT starts from a learned potential's guess (PET-MAD or PET-OMat) where that lies near the starting structure, and from the starting structure too where the guess goes far. A few collinear magnetic orders are tried wherever a moment survives, and the relaxation keeps the starting symmetry unless such an order lowers it. All this is at 0 K, for perfectly ordered crystals, without zero-point energy, spin–orbit coupling, a Hubbard U or long-range dispersion forces."}, "structure": {"origin_choice": 2, "cell": {"a": 10.942}, "sites": [["Cd", "8a", 0.125, 0.125, 0.125], ["Sc", "16d", 0.5, 0.5, 0.5], ["S", "32e", 0.261, 0.261, 0.261]], "relaxed_in": "RPBE", "starting_structure": "a calculated one from the Materials Project", "before_relaxation": {"space_group": "Fd-3m", "origin_choice": 2, "cell": {"a": 10.79}, "sites": [["Cd", "8a", 0.125, 0.125, 0.125], ["Sc", "16d", 0.5, 0.5, 0.5], ["S", "32e", 0.2603, 0.2603, 0.2603]]}}, "values": {"volume_Å3_per_atom": 23.39, "density_g_per_cm3": 3.35, "formation_energy_eV_per_atom": -1.521, "band_gap_eV": 1.08, "least_direct_gap_eV": 1.08, "magnetic_order": "none"}, "notes_on_the_results": {"notes": ["Relaxed CdSc₂S₄: space group Fd-3m, 14 atoms in the primitive cell, 23.39 Å³ per atom, 3.35 g/cm³", "Neighbours: Cd has 4 S at 2.58 Å [CdS₄ tetrahedron]. Sc has 6 S at 2.62 Å [ScS₆ octahedron, angles 85 to 95°]. S has 1 Cd at 2.58 Å and 3 Sc at 2.62 Å. The shortest Sc–Sc distance is 3.87 Å.", "Formation energy: −1.521 eV per atom, from hcp Cd (space group P6_3/mmc), hcp Sc (space group P6_3/mmc, ferromagnetic in RPBE, unlike the real metal) and orthorhombic S₈ (space group Fddd).", "Magnetism: no moments survive from a start with parallel spins.", "Band gap (RPBE): 1.08 eV, direct, at Γ."]}, "run_times": {"this_calculation": ["RPBE single point, 2 runs (14 atoms): 7 s (3×3×3 k-mesh, spin-polarised) and 11 s (5×5×5 k-mesh) on 4 vCPUs (AMD EPYC).", "RPBE relaxation (14 atoms, 3×3×3 k-mesh, 5 steps): 13 s on 4 vCPUs (AMD EPYC).", "RPBE single point with band energies, 2 runs (14 atoms, 3×3×3 k-mesh): 8 s (bands at 2 k-points) and 14 s (bands at 20 k-points) on 4 vCPUs (AMD EPYC).", "Together these used 3.5 vCPU-minutes."]}}